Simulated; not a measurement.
{"formula": "Sc2Ru2Ga", "space_group": "Immm", "property": "Bader charges", "method": {"name": "r²SCAN, with Bader's analysis of the density", "program": "our DFT code", "known_error": "In our tests on over 100 crystals, our DFT code's and VASP's mean charges of an element differed by 0.01 e in the median, and by about 0.3 e at most, in perchlorates, where our DFT code's match a calculation with all the electrons."}, "notes": ["A Bader charge is not an oxidation state: in a salt it's usually smaller, and in an alloy it also counts how the atoms share the space.", "Our own script averages the atoms' charges, and gives any maximum of the density on a bond between two like atoms of a non-metal or metalloid to those atoms.", "Electrons between the atoms, as in an electride, count as an atom's unless the density has a maximum there."], "values": {"mean_charges_e": {"Sc": 1.54, "Ru": -1.46, "Ga": -0.16}, "mean_basin_volumes_Å3": {"Sc": 11.2, "Ru": 23.9, "Ga": 17.3}}, "structure": {"cell": {"a": 4.108, "b": 5.514, "c": 7.737}, "sites": [["Sc", "4i", 0, 0, 0.2913], ["Ru", "4g", 0, 0.2772, 0], ["Ga", "2b", 0, 0.5, 0.5]], "relaxed_in": "r²SCAN", "starting_structure": "a calculated one from the Alexandria database"}, "ground_state": {"method": "r²SCAN", "program": "our DFT code", "energy_above_hull_meV_per_atom": 86, "magnetic_order": "none"}, "run_times": {"this_property": ["Our DFT code, r²SCAN single point with Bader charges (5 atoms, 1,152 k-points): 24 s on 4 vCPUs (AMD EPYC)."]}}